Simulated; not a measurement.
{"formula": "Gd2LuSbO7", "space_group": "Imma", "property": "Mössbauer parameters", "of": {"nucleus": "121Sb"}, "method": {"name": "r²SCAN", "program": "dft", "known_error": "In our tests its isomer shifts missed 16 measured ones by 0.5 mm/s on average, and its quadrupole couplings missed 83 measured ones of various elements, three of them Sb's, by 10% in the median."}, "notes": ["The parameters are for atoms at rest. Velocities are for the γ ray of 37.13 keV. The coupling is eQVzz, for the ground level's tabulated quadrupole moment Q of −543 mb (Stone, IAEA, INDC(NDS)-0833, 2021).", "The hyperfine field rests on the calculated magnetic order, leaves out its orbital and dipolar parts, and isn't given as a value. At Sb in Pd₂MnSb it was 15% too large (Phys. Rev. C 13, OSTI 7362589).", "The isomer shift is against InSb, from the density at the nucleus by a straight line that is fitted to the measured shifts of 16 sites. In our tests that line put InSb itself at +0.47 mm/s, and not at zero. How well it ranks similar crystals hasn't been tested.", "Spin–orbit coupling is left out, which can move the gradients at and beside Gd, Lu and Sb. In our tests it moved some heavy elements' by next to nothing, and Bi's in Bi₂Se₃ by over half.", "The gradients are those of the magnetic state, whose order, uneven filling of the orbitals or slight distortion can give a site a gradient or an asymmetry that the structure's symmetry forbids.", "The remaining notes are on the crystal's structure and ground state.", "The gap in r²SCAN is typically 20 to 30% too narrow, by our tests.", "With spin–orbit coupling a gap in r²SCAN is usually too narrow, so it needn't be nearer the real one than the gap without.", "r²SCAN can choose the wrong magnetic order, or give one to a crystal that really has none."], "structure": {"cell": {"a": 7.42, "b": 7.534, "c": 10.561}, "sites": [["Gd", "4a", 0, 0, 0], ["Gd", "4c", 0.25, 0.25, 0.25], ["Lu", "4d", 0.25, 0.25, 0.75], ["Sb", "4b", 0, 0, 0.5], ["O", "4e", 0, 0.25, 0.1309], ["O", "4e", 0, 0.25, 0.4388], ["O", "4e", 0, 0.25, 0.8592], ["O", "16j", 0.1964, 0.0225, 0.6247]], "relaxed_in": "r²SCAN", "starting_structure": "a guess, made by putting other elements into another crystal's structure, and relaxing or resizing it with learned potentials"}, "values": {"sites": {"Sb": {"isomer_shift_mm_per_s": 8.22, "quadrupole_coupling_mm_per_s": -4.53, "Vzz_1e21_V_per_m2": 10.3, "asymmetry": 0.39, "Vzz_axis": "at 78° to its shortest bond (to O)", "contact_hyperfine_field_T": null}}}, "ground_state": {"method": "r²SCAN", "program": "dft", "energy_above_hull_meV_per_atom": 8, "magnetic_order": "antiferromagnetic"}, "notes_on_the_results": {"notes": ["At Sb the calculation gives a contact hyperfine field of size 0.8 T.", "By Löwdin's projections, Sb's valence shell holds 0.97 s and 1.77 p electrons, of which the p orbital along the axis of Vzz holds 0.59 electrons, and the two across it 0.59 each on average. These counts move charge from anions to cations, so they compare only between sites with like neighbours, and to about 0.03 electron. In our tests an imbalance of under 0.2 electron followed the gradient poorly. In a few test crystals an s electron was worth about −19 mm/s of shift, and a p electron +1."]}, "run_times": {"this_property": ["r²SCAN single point with electric field gradients (22 atoms, 5×5×5 k-mesh, spin-polarised): 2.1 min on 16 vCPUs (Intel Xeon).", "r²SCAN single point (22 atoms, 5×5×5 k-mesh, spin-polarised): 2.7 min on 16 vCPUs (Intel Xeon).", "Together these used 77 vCPU-minutes."]}}